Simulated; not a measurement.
{"formula": "Cr2NiIr", "space_group": "Pmm2", "property": "altermagnetism and spin splitting", "method": {"name": "r²SCAN", "program": "dft", "known_error": "Its classing of a given order agreed with a second analysis for all 137 antiferromagnets in our tests, so it is as sure as the calculated order and structure."}, "notes": ["The values leave out spin–orbit coupling.", "The remaining notes are on the crystal's structure and ground state.", "r²SCAN puts the magnetic metals Cr, Fe and Co too low in energy beside many of their compounds, so one that has been made can seem unstable, most of all where that element is among its competing phases.", "r²SCAN can give a metal moments that are too large, or that the real one lacks, and can choose the wrong order.", "r²SCAN's large moments on Cr made several metals' volumes over 5% too large in our tests."], "values": {"is_altermagnet": false, "largest_spin_moment_within_a_sphere_μB": 2.68}, "structure": {"cell": {"a": 2.679, "b": 4.193, "c": 4.575}, "sites": [["Cr", "1a", 0, 0, 0], ["Cr", "1b", 0, 0.5, 0.3444], ["Ni", "1c", 0.5, 0, 0.4953], ["Ir", "1d", 0.5, 0.5, 0.8326]], "relaxed_in": "r²SCAN", "starting_structure": "a calculated one from the Alexandria database"}, "ground_state": {"method": "r²SCAN", "program": "dft", "energy_above_hull_meV_per_atom": 39, "magnetic_order": "antiferromagnetic"}, "notes_on_the_results": {"notes": ["In the calculated order, spins are opposed in all of the Cr1–Cr2 pairs at 2.62 Å and in all of the Cr1–Cr1 pairs at 2.68 Å. An element's sites are numbered as they come in the structure. The real crystal's pattern can be another.", "It isn't an altermagnet, since a translation takes one spin's atoms to the other's, which makes the two spins' bands the same at every k-point. None of the orders that were searched is one."]}}